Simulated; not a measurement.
{"formula": "Mo2CoRh5", "space_group": "Amm2", "property": "orbital make-up of the electronic states", "method": {"name": "r²SCAN, with Löwdin's projections of the states", "program": "our DFT code", "known_error": "In our tests on 61 crystals, our DFT code and VASP agreed within 0.05 eV on a centre and 1 point on a share nine times in ten, but another choice of orbitals often changes a share by 10 to 60% of itself, and typically moves a centre by 0.1 eV, or by 0.3 for an early metal's d and 0.7 for a metal's p."}, "notes": ["Our DFT code projects the states on free atoms' orbitals, made orthogonal by Löwdin's method, and our own script averages over energy, so counts and shares are approximate.", "A shell's centre is the mean energy of the middle 80% of its filled states, over all its element's atoms, and its marks are the means around their 10% and 90% points. Its count includes its share of the bonds, so a formally empty shell has one too.", "Energies are from the Fermi level, and states are counted down to −12 eV, or −17 for Mo 4d. A shell may have gaps between its marks, so its centre is a mean and needn't be a level. Weight in a distant band can pull a mark far out, and the centre too.", "Densities of states are of both spins, and are converged to about 5%, except beside narrow peaks and in dips. Those at the Fermi level are averaged over about 0.1 eV, so beside a steep edge they take in its tail.", "The rest of the states lies in shells that aren't named, such as most elements' outer s, or in no orbital, as between the atoms. Most metals' empty p shells aren't projected on, so their neighbours' counts and shares take in part of that weight.", "The remaining notes are on the crystal's structure and ground state.", "r²SCAN puts the magnetic metals Cr, Fe and Co too low in energy beside many of their compounds, so one that has been made can seem unstable, most of all where that element is among its competing phases.", "r²SCAN can give a metal moments that are too large, or that the real one lacks, and can choose the wrong order."], "structure": {"cell": {"a": 4.325, "b": 5.424, "c": 9.357}, "sites": [["Mo", "2a", 0, 0, 0], ["Mo", "2b", 0.5, 0, 0.3384], ["Co", "2a", 0, 0, 0.502], ["Rh", "2b", 0.5, 0, 0.8322], ["Rh", "4d", 0, 0.2504, 0.2534], ["Rh", "4e", 0.5, 0.2473, 0.5802]], "relaxed_in": "r²SCAN", "starting_structure": "a calculated one from the Open Quantum Materials Database"}, "values": {"filled_shells": {"Mo 4d": {"electrons_per_atom": 5.1, "centre_eV": -3.32, "lower_mark_eV": -5.8, "upper_mark_eV": -0.9}, "Co 3d": {"electrons_per_atom": 7.6, "centre_eV": -2.7, "lower_mark_eV": -4.8, "upper_mark_eV": -0.9}, "Rh 4d": {"electrons_per_atom": 8.2, "centre_eV": -3.4, "lower_mark_eV": -5.7, "upper_mark_eV": -1.1}}, "states_at_the_fermi_level_per_eV_per_atom": 0.7, "mean_states_per_eV_per_atom_in_ranges_from_the_fermi_level": {"−1.5 to 0 eV": 0.9, "−0.3 to 0 eV": 0.57, "0 to 0.3 eV": 0.79, "0 to 1.5 eV": 1.13}, "shares_at_the_fermi_level_percent": {"Rh 4d": 54, "Mo 4d": 27, "Co 3d": 11, "the rest": 8}, "states_at_the_fermi_level_per_eV_per_atom_of_its_element": {"Mo 4d": 0.76, "Co 3d": 0.64, "Rh 4d": 0.6}}, "ground_state": {"method": "r²SCAN", "program": "our DFT code", "energy_above_hull_meV_per_atom": 24, "magnetic_order": "antiferromagnetic"}, "notes_on_the_results": {"notes": ["Within 1.5 eV of the Fermi level the density of states, per eV and atom and averaged over about 0.1 eV, is highest (1.48) at the lower end of that range. Within 1.5 eV of the Fermi level it is lowest (0.53) at −0.40 eV."]}, "run_times": {"this_property": ["Our DFT code, r²SCAN single point with density of states (16 atoms, 224 k-points, 1,260-point k-mesh for the density of states, spin-polarised): 2.5 min on 16 vCPUs (AMD EPYC)."]}}